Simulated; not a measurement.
{"formula": "Sc10Ge3Bi3", "space_group": "P-62m", "property": "magnetic ground state among collinear orders", "method": {"name": "r²SCAN", "program": "dft", "known_error": "On metals with no moment on V to Ni or in an f shell in our tests, it told rightly whether a magnet has a net moment or is an antiferromagnet in 4 of 7, gave moments to 7 of 18 that have no magnetic order, and made weak magnets' moments several times too large. Its competing phases and elements may have used any of our builds. Put on one zero, their energies agreed within 0.13 meV per atom in nine of ten, but about one magnetic run in fifty ended in another state."}, "notes": ["The moments are spins alone, and a site's is that within a sphere whose radius is about 0.4 of its atom's shortest bond.", "A label such as Sc1 counts that element's sites, in the structure's order.", "The values with spin–orbit coupling rest on a further run, with no atom moved and the spins started along c. All the others leave it out."], "caution": "Some of these results are doubtful; see the notes after them.", "structure": {"cell": {"a": 8.292, "c": 5.963}, "sites": [["Sc", "3f", 0.2425, 0, 0], ["Sc", "3g", 0.7614, 0, 0.5], ["Sc", "4h", "1/3", "2/3", 0.2354], ["Ge", "3f", 0.6157, 0, 0], ["Bi", "3g", 0.3954, 0, 0.5]], "relaxed_in": "r²SCAN", "starting_structure": "a calculated one from the Alexandria database"}, "values": {"magnetic_order": "antiferromagnetic", "kind_of_order_is_decided_in_this_method": false, "net_moment_μB_per_formula_unit": 0.0, "site_moments_μB": {"Sc1": [0.09, -0.09, 0.0], "Sc2": [0.1, -0.1, 0.0], "Sc3": [0.25, -0.25], "Ge": [0.03, -0.03, 0.0]}, "with_spin_orbit": {"sizes_of_spin_moments_μB": {"Sc": {"from": 0.0, "to": 0.26}}}, "without_it_on_the_same_k_points": {"sizes_of_spin_moments_μB": {"Sc": {"from": 0.0, "to": 0.25}}}, "list_of_orders": [{"order": "parallel spins", "energy_meV_per_magnetic_atom": 0}, {"order": "the ground state's order (spins opposed in 1/3 of the Sc3–Sc3 pairs at 4.79 Å)", "energy_meV_per_magnetic_atom": 0.6}, {"order": "spins opposed in all of the Sc3–Sc3 pairs at 4.79 Å", "energy_meV_per_magnetic_atom": 1.8}, {"order": "spins opposed in 2/3 of the Sc3–Sc3 pairs at 4.79 Å", "energy_meV_per_magnetic_atom": 2.2}]}, "ground_state": {"method": "r²SCAN", "program": "dft", "energy_above_hull_meV_per_atom": 55}, "notes_on_the_results": {"notes": ["By their coarse meshes of k-points, the list's energies can be several meV off.", "The magnetic order is undecided, since the lowest states are too close to rank with confidence. One of them has a net moment of 3.3 μB per formula unit, and the values are for another. Spins are parallel out to 3.16 Å, and opposed in 1/3 of the Sc3–Sc3 pairs at 4.79 Å and in 1/3 at 5.55 Å. The spins form (100) layers 2.4 to 4.8 Å apart, two up and two down. DFT often gives a metal weak moments that the real one lacks, so this one's may not be real.", "This is the lowest state found from 18 collinear starts. The list's distances and energies, per magnetic atom, are from rougher runs with fewer k-points, on the structure relaxed from parallel spins. With the full k-points, and relaxed only where that promised a gain, this state lies 0.4 meV per magnetic atom below parallel spins. Relaxing this order promised next to no gain, so its structure is the one to which the parallel start relaxed. The list leaves out the state without moments, which lies at +10.7. The atoms that count as magnetic here are 2/5 of the Sc."]}}